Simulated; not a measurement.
{"formula": "Sc3Ag2Zn7", "space_group": "R-3m", "property": "optical response and colour of a metal", "method": {"name": "r²SCAN", "program": "dft", "known_error": "In our tests on 21 metals, its reflectance near 633 nm missed the measured one by 4 percentage points in the median, but by 19 to 28 in copper, TiN and AuAl₂, and in an earlier test by 38 in VN."}, "notes": ["The spectrum is that of independent particles, without local fields or spin–orbit coupling. The free electrons' damping isn't calculated, but taken as 0.1 eV. The transitions between bands are smeared by 0.1 eV, and their lifetimes, which would smooth peaks and dips, are left out.", "A reflectance is a flat surface's at normal incidence, and the colour is that of its mirror reflection in daylight. They and ε are means over polarisations. The film is free-standing and has that mean ε, and the sunlight is AM1.5G. The sphere is far smaller than the wavelength, and a value for a range is a mean over photon energy.", "The lowest plasmon is taken as the first energy at which ε₁ rises through zero with an ε₂ under 2, or under 5 if that zero is sharp. The strongest peak of energy loss can lie far higher. Over 8 eV ε₁ often grazes zero, so the plasmon can be many eV wide, and another zero could have counted. Its energy hasn't been tested against measurement."], "values": {"unscreened_plasma_energy_of_free_electrons_eV": 4.75, "least_unscreened_plasma_energy_over_polarisations_eV": 4.55, "polarisation_of_plasmon_and_onset": "none, as they are those of the mean ε", "lowest_plasmon_eV": 12.14, "interband_onset_eV": null, "reflectance_percent": {"450 nm": 41, "550 nm": 44, "633 nm": 58, "650 nm": 61}, "permittivity_at_633_nm": {"ε1": -5.7, "ε2": 8.5}, "interband_ε2": {"0.5 eV": 89, "0.75 eV": 49, "1 eV": 29, "1.25 eV": 19, "1.5 eV": 13, "2 eV": 8.2, "3 eV": 10, "5 eV": 8.9}, "plasmonic_quality_−ε1/ε2_at_633_nm": 0.67, "colour_CIELAB": {"L*": 74, "a*": 8, "b*": 7, "C*": 10}, "sunlight_absorbed_by_an_opaque_piece_percent": 36, "daylight_through_a_10_nm_film_percent": 43, "width_of_hyperbolic_range_eV": 0.0, "absorption_of_a_small_sphere_in_water_um2_per_um3": {"400 to 700 nm": 24, "700 to 1350 nm": 5.0}, "mean_interband_ε2_from_800_to_2500_nm": 35}, "structure": {"cell": {"a": 5.223, "c": 25.497}, "sites": [["Sc", "3a", 0, 0, 0], ["Sc", "6c", 0, 0, 0.143], ["Ag", "6c", 0, 0, 0.3348], ["Zn", "3b", 0, 0, 0.5], ["Zn", "18h", 0.1631, 0.8369, 0.2468]], "relaxed_in": "r²SCAN", "starting_structure": "a calculated one from the Alexandria database"}, "ground_state": {"method": "r²SCAN", "program": "dft", "energy_above_hull_meV_per_atom": 40, "magnetic_order": "none"}, "notes_on_the_results": {"notes": ["The free electrons' plasma energy is 4.75 eV (4.9 across c and 4.5 along c). The mean ε₁ first rises through zero at 2.45 eV, but with an ε₂ of 9.3 that is too damped to count as a plasmon. The lowest zero that is sharp, or has little loss, is the plasmon at 12.14 eV.", "Up to 8 eV, the mean ε₂ of the transitions between bands has a local peak of 15 at 4.3 eV. It is already over 1 at 0.3 eV, the lowest energy that is looked at, so no onset is given. A clear window, in which it stays under 1 just above the plasmon, is looked for only where the plasmon lies under 5 eV.", "At 633 nm, depending on the polarisation, it reflects 57% across c and 60% along c, a contrast of 3 points.", "The absorption of a small sphere of it in water has no strong, clear peak between 0.5 and 5 eV, but rises to 54 μm² per μm³ by 5 eV. The sphere's plasmon needs ε₁ near −3.5 and a small ε₂.", "From 2.38 eV to 2.79 eV, ε₁ is negative for one polarisation and positive for another, and that is the widest of several such stretches. But to count as hyperbolic it has to be larger in size than ε₂ in both, and no such range is 0.05 eV wide. Within that stretch it comes nearest at 2.51 eV, where ε is 0.77 + 9.4i across c and −0.78 + 9.8i along c."]}, "run_times": {"this_property": ["r²SCAN single point with independent-particle optics (12 atoms, 338 k-points, 169-point k-mesh for the optics, 156 bands, k·p interpolation between the k-points): 1.7 min on 4 vCPUs (AMD EPYC)."]}}